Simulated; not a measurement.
{"formula": "Hf3FeZn2", "space_group": "Cmmm", "property": "relaxed structure and formation energy", "method": {"name": "r²SCAN", "program": "dft", "known_error": "On magnetic metals in our tests, it missed measured formation enthalpies by 0.08 eV per atom and volumes by 2% on average. Its competing phases and elements may have used any of our builds. Put on one zero, their energies agreed within 0.13 meV per atom in nine of ten, but about one magnetic run in fifty ended in another state."}, "notes": ["A learned potential took the relaxation's first steps, and DFT finished it. No distortion of lower symmetry was looked for, except any that an order of spins or orbitals brings, so the crystal may be unstable against one.", "The values with spin–orbit coupling rest on a further run, with no atom moved and the spins started along c. All the others leave it out.", "The hull is built from a list of measured and predicted phases of these elements, in the same method. Most of those were relaxed by a learned potential and then loosely by DFT, which in a few left the potential's cell as it was.", "In our tests the cohesive energies of 22 transition metals missed by 0.4 eV per atom on average, and a compound carries its elements' errors in proportion.", "The states at the Fermi level are averaged over about 0.1 eV.", "A label such as Hf1 counts that element's sites, in the structure's order.", "The formation energy is relative to hcp Hf, ferromagnetic bcc Fe and hcp Zn.", "Our list of phases has no other structure of this formula, so none was compared.", "r²SCAN puts the magnetic metals Cr, Fe and Co too low in energy beside many of their compounds, so one that has been made can seem unstable, most of all where that element is among its competing phases. In our tests, the formation energies of CoSb, Co₂P, Zr₂Co, HfCo₂, FeGe, FeSi and Cr₃Si lay about 0.1 to 0.2 eV per atom above measured ones, but those of Pt's alloys with Cr or Fe (CrPt₃, FePt, FePt₃ and Fe₃Pt) lay about as far below.", "r²SCAN can give a metal moments that are too large, or that the real one lacks, and can choose the wrong order."], "values": {"formation_energy_eV_per_atom": -0.206, "energy_above_hull_meV_per_atom": 31, "cohesive_energy_eV_per_atom": 4.66, "band_gap_eV": 0.0, "states_at_fermi_level_per_eV_per_atom": 0.53, "unenhanced_sommerfeld_coefficient_mJ_per_K2_per_mol_of_atoms": 1.26, "density_g_per_cm3": 11.64, "volume_Å3_per_atom": 17.17, "magnetic_order": "ferrimagnetic", "kind_of_order_is_decided_in_this_method": true, "net_moment_μB_per_formula_unit": 0.24, "formation_energy_with_spin_orbit_eV_per_atom": -0.21, "band_gap_with_spin_orbit_eV": 0.0, "states_at_fermi_level_with_spin_orbit_per_eV_per_atom": 0.54, "dimensions_of_bonding": 3, "is_polar": false, "nearest_neighbours_Å": {"Hf–Fe": 2.74, "Hf–Zn": 2.79}, "neighbours": {"Hf1": "2 Fe at 2.74 Å, 6 Zn (2 at 2.79, 2 at 2.81 and 2 at 2.84 Å) and 6 Hf (1 at 3.17, 4 at 3.29 and 1 at 3.33 Å)", "Hf2": "3 Fe (1 at 2.77 and 2 at 2.78 Å), 5 Zn at 2.82 to 2.90 Å and 6 Hf at 3.11 to 3.39 Å", "Fe": "8 Hf (2 at 2.74, 2 at 2.77 and 4 at 2.78 Å) and 4 Zn (2 at 3.21 and 2 at 3.25 Å)", "Zn1": "8 Hf (4 at 2.79 and 4 at 2.82 Å), 4 Fe at 3.21 Å and 2 Zn at 3.25 Å", "Zn2": "8 Hf (4 at 2.84 and 4 at 2.90 Å) and 6 Zn (4 at 3.23 and 2 at 3.25 Å)", "Zn3": "8 Hf (2 at 2.81, 2 at 2.84 and 4 at 2.86 Å), 4 Zn (2 at 3.23 and 2 at 3.30 Å) and 2 Fe at 3.25 Å"}, "shortest_distances_of_other_pairs_Å": {"Fe–Fe": 3.33}, "lowest_mixture_of_other_formulas": [{"formula": "Hf6Zn7", "space_group": "R-3m", "share_of_atoms": 0.406, "formation_energy_eV_per_atom": -0.256, "structure_is_from": "OQMD"}, {"formula": "Hf2Zn", "space_group": "I4/mmm", "share_of_atoms": 0.344, "formation_energy_eV_per_atom": -0.202, "structure_is_from": "the Materials Project"}, {"formula": "HfFe2", "space_group": "Fd-3m", "share_of_atoms": 0.25, "formation_energy_eV_per_atom": -0.256, "structure_is_from": "the Materials Project"}], "energy_above_that_mixture_meV_per_atom": 31}, "structure": {"cell": {"a": 4.602, "b": 13.776, "c": 6.501}, "sites": [["Hf", "4k", 0, 0, 0.2439], ["Hf", "8n", 0, 0.3293, 0.2392], ["Fe", "4i", 0, 0.1625, 0], ["Zn", "2b", 0.5, 0, 0], ["Zn", "2c", 0.5, 0, 0.5], ["Zn", "4j", 0, 0.1642, 0.5]], "relaxed_in": "r²SCAN", "before_relaxation": {"source": "a calculated one from the Alexandria database", "space_group": "Cmmm", "cell": {"a": 4.581, "b": 13.71, "c": 6.573}, "sites": [["Hf", "4k", 0, 0, 0.2422], ["Hf", "8n", 0, 0.3291, 0.2379], ["Fe", "4i", 0, 0.1643, 0], ["Zn", "2b", 0.5, 0, 0], ["Zn", "2c", 0.5, 0, 0.5], ["Zn", "4j", 0, 0.1636, 0.5]]}}, "run_times": {"relaxation_and_ground_state": ["The learned potential PET-OMat, first guess at the structure, which DFT may not use (12 atoms): 9 s on 4 vCPUs (Intel Xeon).", "r²SCAN single point, 6 runs (12 atoms): from 34 s (160 k-points, light settings) to 1.9 min (144 k-points, spin-polarised, light settings) on 4 vCPUs (Intel Xeon), summing to 7.2 min.", "r²SCAN single point, 17 runs (spin-polarised): from 11 s (24 atoms, 80 k-points, light settings) to 92 s (48 atoms, 108 k-points) on 16 vCPUs (AMD EPYC), summing to 7.3 min.", "r²SCAN relaxation, 3 runs (spin-polarised): from 15 s (12 atoms, 192 k-points, 5 steps) to 4.5 min (48 atoms, 108 k-points, 4 steps) on 16 vCPUs, summing to 5.3 min.", "r²SCAN single point, 2 runs (12 atoms, spin-polarised, light settings): 2.7 min (144 k-points) and 2.9 min (160 k-points) on 4 vCPUs (Intel Xeon).", "r²SCAN single point with band energies (12 atoms, 432 k-points, bands at 214 k-points, spin-polarised): 84 s on 16 vCPUs (Intel Xeon).", "r²SCAN single point with density of states (12 atoms, 135 k-points, 1,080-point k-mesh for the density of states, spin-polarised): 20 s on 16 vCPUs (AMD EPYC).", "r²SCAN+SOC single point with density of states (12 atoms, 135 k-points, 1,080-point k-mesh for the density of states): 98 s on 16 vCPUs (AMD EPYC).", "Together these used 5.1 vCPU-hours."]}}